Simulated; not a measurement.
{"formula": "Ag5SnSe5", "space_group": "C2/m", "property": "electric field gradients and quadrupole couplings", "method": {"name": "r²SCAN", "program": "dft", "known_error": "In our tests on 74 crystals, 83 quadrupole couplings of various elements lay typically 10% from the measured ones, and within 25% four times in five, though small ones can be far off."}, "notes": ["The gradients are for atoms at rest. Vzz is the tensor's principal value of largest size. A site's number counts its element's sites in the structure's order.", "Spin–orbit coupling is left out, which can move the gradients at and beside Sn. In our tests it moved some heavy elements' by next to nothing, and Bi's in Bi₂Se₃ by over half."], "caution": "Some of these results are doubtful; see the notes after them.", "values": {"sites": {"Ag1": {"Vzz_1e21_V_per_m2": 11.9, "asymmetry": 0.59, "Vzz_axis": "along b"}, "Ag2": {"Vzz_1e21_V_per_m2": 6.72, "asymmetry": 0.23, "Vzz_axis": "towards a neighbouring Se"}, "Ag3": {"Vzz_1e21_V_per_m2": 8.36, "asymmetry": 0.32, "Vzz_axis": "towards a neighbouring Se"}, "Sn": {"Vzz_1e21_V_per_m2": -7.19, "asymmetry": 0.87}, "Se1": {"Vzz_1e21_V_per_m2": -10.2, "asymmetry": 0.89}, "Se2": {"Vzz_1e21_V_per_m2": 5.2, "asymmetry": 0.86}, "Se3": {"Vzz_1e21_V_per_m2": -5.66, "asymmetry": 0.57}}}, "structure": {"cell": {"a": 12.401, "b": 5.455, "c": 7.723, "beta": 107.48}, "sites": [["Ag", "2a", 0, 0, 0], ["Ag", "4i", 0.3348, 0, 0.6743], ["Ag", "4i", 0.3462, 0, 0.1565], ["Sn", "2c", 0, 0, 0.5], ["Se", "2d", 0, 0.5, 0.5], ["Se", "4i", 0.1544, 0, 0.3126], ["Se", "4i", 0.1675, 0, 0.8359]], "relaxed_in": "r²SCAN", "starting_structure": "a calculated one from the Alexandria database"}, "ground_state": {"method": "r²SCAN", "program": "dft", "energy_above_hull_meV_per_atom": 74, "magnetic_order": "none"}, "notes_on_the_results": {"notes": ["By Löwdin's projections, Ag1's d orbitals hold 9.80 electrons, and dxy + dx²−y² − (dxz + dyz)/2 − dz² is −0.11, with z along the axis of Vzz; Ag2's d orbitals hold 9.84 electrons, and dxy + dx²−y² − (dxz + dyz)/2 − dz² is −0.07, with z along the axis of Vzz; Ag3's d orbitals hold 9.86 electrons, and dxy + dx²−y² − (dxz + dyz)/2 − dz² is −0.05, with z along the axis of Vzz. These counts move charge from anions to cations, so they compare only between sites with like neighbours, and to about 0.03 electron. A positive imbalance makes Vzz more positive, but uneven p orbitals, which aren't counted, often outweigh it.", "At Sn, Se1, Se2 and Se3, a coarser mesh of k-points may change the gradient by up to a quarter, or by 0.04 × 10²¹ V/m² where it is small.", "Where the asymmetry is near 1, Vzz's sign and axis say little."]}, "run_times": {"this_property": ["r²SCAN single point with electric field gradients, 2 runs (11 atoms): 14 s (392 k-points) and 37 s (900 k-points) on 16 vCPUs.", "r²SCAN single point (11 atoms, 392 k-points): 24 s on 16 vCPUs (AMD EPYC).", "Together these used 20 vCPU-minutes."]}}